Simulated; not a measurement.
{"formula": "RhCu5Au2", "space_group": "I4/mmm", "property": "Mössbauer parameters", "of": {"nucleus": "197Au"}, "method": {"name": "r²SCAN", "program": "dft", "known_error": "Those of linear gold(I) were 11 to 38% too small, and those of square-planar gold(III) up to 1.9 mm/s off, most of all where the measured one is near zero."}, "notes": ["Spin–orbit coupling is left out, which can move the gradients at and beside Au. In our tests it moved some heavy elements' by next to nothing, and Bi's in Bi₂Se₃ by over half."], "values": {"sites": {"Au": {"isomer_shift_mm_per_s": null, "quadrupole_splitting_mm_per_s": 0.82, "Vzz_1e21_V_per_m2": 7.73, "asymmetry": 0, "Vzz_axis": "along c"}}}, "structure": {"cell": {"a": 3.934, "c": 13.791}, "sites": [["Rh", "2a", 0, 0, 0], ["Cu", "2b", 0, 0, 0.5], ["Cu", "8g", 0, 0.5, 0.1162], ["Au", "4e", 0, 0, 0.2487]], "relaxed_in": "r²SCAN", "starting_structure": "a calculated one from the Alexandria database"}, "ground_state": {"method": "r²SCAN", "program": "dft", "energy_above_hull_meV_per_atom": 30, "magnetic_order": "none"}, "notes_on_the_results": {"notes": ["The parameters are for atoms at rest. Velocities are for the γ ray of 77.3 keV. The splitting has the sign of eQVzz, for the ground level's tabulated quadrupole moment Q of +547 mb (Stone, IAEA, INDC(NDS)-0833, 2021).", "At Au the isomer shift comes out as +1.33 mm/s.", "By Löwdin's projections in the DFT code, Au's d orbitals hold 9.75 electrons, and dxy + dx²−y² − (dxz + dyz)/2 − dz² is −0.02, with z along the axis of Vzz. These counts move charge from anions to cations, so they compare only between sites with like neighbours, and to about 0.03 electron. A positive imbalance makes Vzz more positive, but uneven p orbitals, which aren't counted, often outweigh it.", "The isomer shift is against a source in Pt, from the density at the nucleus by a straight line that is fitted to the measured shifts of 12 sites. It misses those by nearly a fifth of their range, so the shift isn't given as a value."]}, "run_times": {"this_property": ["r²SCAN single point with electric field gradients (8 atoms, 3,888 k-points): 42 s on 4 vCPUs (Intel Xeon).", "r²SCAN single point with electric field gradients on a coarser k-mesh as a check (8 atoms, 1,728 k-points): 49 s on 4 vCPUs (Intel Xeon).", "r²SCAN single point (8 atoms, 800 k-points): 28 s on 4 vCPUs (AMD EPYC).", "Together these used 7.9 vCPU-minutes."]}}